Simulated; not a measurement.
{"formula": "CdP2", "space_group": "Pna2_1", "property": "point defect", "of": {"defect": "Si on P's site", "site": ["P", "4a", 0.12, 0.4409, 0.3456]}, "method": {"name": "DD-RSH-CAM supercell at one k-point, with the atoms held where r²SCAN left them after a search in PBEsol, and corrected for its size", "program": "VASP 6.6.1, with our DFT code for the band gap and the permittivities, and pydefect 0.10.1 for the correction", "known_error": "Four deep acceptors' levels were 0.4 to 1.2 eV deeper than measured."}, "notes": ["Charges from +1 to −1 were calculated, in a supercell of 48 atoms whose images lie 10.9 Å apart. There, at one mean-value k-point, away from Γ, VASP relaxed nine defect structures with PBEsol, and then, with r²SCAN, the best at each charge that the defect held. A relaxation stops, often at its first step in the second functional, once it is predicted to gain under 4 meV more in the first or 8 meV in the second, and that gain is counted. One that runs out of steps may have up to 50 meV left. The size correction (after Kumagai and Oba) uses a static permittivity of 10.4 to 11.0 by axis. Of two sites it is on the one that is lowest at a charge of −1, by 0.09 eV in PBEsol. Its other charges were started only there, and on another site its levels may differ.", "Only the nearest neighbours are listed, so longer bonds may be left out.", "The remaining notes are on the crystal's structure and ground state.", "The gap in r²SCAN is typically 20 to 30% too narrow, by our tests."], "caution": "Some of these results are doubtful; see the notes after them.", "values": {"host_band_gap_eV": 2.16, "stable_charges": [1, 0, -1], "transition_levels": [{"charges": "+1/0", "above_valence_band_eV": 0.24, "below_conduction_band_eV": 1.93}, {"charges": "0/-1", "above_valence_band_eV": 0.74, "below_conduction_band_eV": 1.43}]}, "structure": {"cell": {"a": 9.931, "b": 5.434, "c": 5.202}, "sites": [["Cd", "4a", 0.1522, 0.1009, 0], ["P", "4a", 0.0065, 0.726, 0.1489], ["P", "4a", 0.12, 0.4409, 0.3456]], "relaxed_in": "r²SCAN", "starting_structure": "a measured one from the Crystallography Open Database"}, "ground_state": {"method": "r²SCAN", "program": "our DFT code", "energy_above_hull_meV_per_atom": 0, "magnetic_order": "none"}, "notes_on_the_results": {"notes": ["VASP then ran DD-RSH-CAM on three of the defect's structures and on the perfect cell, with the atoms held. Those are the states that were stable in r²SCAN or might become so, and the hybrid hasn't tested any other charge. The valence-band top is the perfect cell's highest level, moved by r²SCAN's step from its k-point to the true top, and the gap of 2.2 eV is DD-RSH-CAM's by our DFT code. DD-RSH-CAM's share of exact exchange falls from 100% at short range to 11% at long range, which is the inverse of the crystal's electronic permittivity, and is half way between at 0.4 Å.", "As the Fermi level rises through the gap, the defect's charge goes from +1 to 0, then −1. (+1/0) lies 0.24 eV above the valence-band top and 1.93 eV below the conduction-band bottom. (0/−1) lies 0.74 eV above the valence-band top and 1.43 eV below the conduction-band bottom.", "Counting from the valence-band top, the study from r²SCAN's energies, in HSE06's gap of 2.1 eV, has (+1/0) at 0.07 eV; (0/−1) at 0.67 eV. That puts (+1/0) 2.05 eV and (0/−1) 1.44 eV below HSE06's conduction-band bottom.", "At a charge of −1, it has 2 P at 2.24 Å and 2 Cd at 2.51 to 2.54 Å, where P had 2 P at 2.17 to 2.21 Å and 2 Cd at 2.55 to 2.60 Å. At a charge of 0, with one unpaired electron and 31% of the atoms' spin on one Si, it has 2 P at 2.23 Å and 2 Cd at 2.61 Å, where P had 2 P at 2.17 to 2.21 Å and 2 Cd at 2.55 to 2.60 Å. At a charge of +1, it has 3 P at 2.19 to 2.60 Å and 1 Cd at 2.61 Å, where P had 2 P at 2.17 to 2.21 Å and 2 Cd at 2.55 to 2.60 Å, and lies 1.0 Å off the site.", "Another form of this crystal is 1 meV per atom lower, so this one may be unstable to a distortion that this supercell can't hold."]}, "run_times": {"this_property": ["Our DFT code, r²SCAN DFPT permittivity and Born charges with their ground state (12 atoms, 75 k-points, 75-point k-mesh for the density and further k-points of its own for the field's response): 22 s on 16 vCPUs (AMD EPYC).", "Our DFT code, RPA@r²SCAN dielectric matrix at one q-point with its ground state (12 atoms, 2 k-points, 1,171 empty bands, 150 eV screening cutoff): 24 s on 16 vCPUs (AMD EPYC).", "Our DFT code, DD-RSH-CAM single point (12 atoms, 54 k-points): 81 s on 16 vCPUs (AMD EPYC).", "Our DFT code, DD-RSH-CAM's screened stand-in single point with band energies (12 atoms, 54 k-points, bands at 8 k-points): 2.2 min on 16 vCPUs (AMD EPYC).", "Our DFT code, r²SCAN single point (12 atoms, 36 k-points): 11 s on 4 vCPUs (AMD EPYC).", "Our DFT code, HSE06 single point with band energies (12 atoms, 54 k-points, bands at 8 k-points): 2.1 min on 16 vCPUs (AMD EPYC).", "Our DFT code, r²SCAN single point with band energies (12 atoms, 64 k-points, bands at 4 k-points): 14 s on 4 vCPUs (AMD EPYC).", "Our DFT code, r²SCAN DFPT Γ-point phonons, permittivity and Born charges with their ground state (12 atoms, 75 k-points, 75-point k-mesh for the density and further k-points of its own for the field's response): 48 s on 16 vCPUs (AMD EPYC).", "pydefect, finite-size charge corrections, 10 runs: 2 s each on 4 vCPUs (AMD EPYC), summing to 20 s.", "Its runs, timed or not, include those on the perfect crystal, and the semilocal search for the defect's structures."]}}